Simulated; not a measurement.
{"material": "A free film of α (corundum, R-3c) Ga2O3 with (01-12) faces, 7 layers of cations thick, at its crystal's own lattice, bare", "series": ["A free film of α (corundum, R-3c) Ga2O3 with (01-12) faces, at its crystal's own lattice, bare. What changes is the thickness.", "A free film of a compound in the phase α (corundum, R-3c) with (01-12) faces, 7 layers of cations thick, at its crystal's own lattice, bare. What changes is the compound."], "method": "Plane-wave PAW DFT in VASP 6.6.1, with static nuclei and a 600 eV cutoff, on a neutral periodic film of Ga14O21 with 14 Å of vacuum and a dipole correction. It was cut from the crystal's r²SCAN+rVV10 structure (indexed on a cell of 4.991, 4.991 and 13.437 Å at 90.0°, 90.0° and 120.0°), with a face of 4.991 × 5.326 Å at 90.0°. Energies are on a 2×3 k-mesh that is shifted off Γ. Levels are on a 4×4 one with Γ, which can miss a band's edge, and so are HSE06's energies, as differences from r²SCAN+rVV10's. One-shot HSE06 is HSE06's energy and levels on r²SCAN+rVV10's orbitals, without self-consistency. There is no vibrational energy, substrate or electrode. The learned potential PET-MAD, with an electrostatic term of ours, relaxed 365 arrangements of a face on 1 cut between the layers of cations, with the inside held, and then 10 whole films. With its steps, r²SCAN+rVV10 relaxed 1 structure. No larger cell was searched, and no other phase unless the film fell into it. Every atom was free, with no symmetry. The other functionals' values are single points on that structure and on its crystal's. By our own marks, a film keeps its phase if at most a twentieth of its middle layers' bonds break, as few are new, and as vectors they lie within 0.35 Å of the crystal's on average. A bond that moves by over 1.2 Å counts as broken.", "known_errors": ["r²SCAN+rVV10's bare surface energies, as means over Wulff shapes, against 17 measured on oxides, nearly all by calorimetry on powders: 28% off on average (our mark is 25%), and 7 are too large in size; the changes between them are 79% off (mark 50%), and 37 of 49 go the right way. This missed our marks. The measurements disagree too: monoclinic ZrO2 has 3.45 J/m² by its heat of solution (Radha et al., 2009), and 1.93 by that of adsorbing water (Drazin and Castro, 2015).", "r²SCAN+rVV10's shifts of the outer atoms, against 18 from diffraction on TiO2, Al2O3, MgO and ZnO: 64% off on average (our mark is 40%), and 12 are too large in size; 16 of 18 have the right sign. This missed our marks.", "The crystals' ionisation energies in HSE06, one-shot or self-consistent, against 9 from photoemission on oxides and GaN: 7% off on average (our mark is 10%), and 3 are too large in size; the changes between them are 71% off (mark 50%), and 24 of 27 go the right way. This missed our marks.", "A search with twice the effort, from another seed, found a lower form, by over 0.02 J/m², in 0 of 40 bare films that keep their phase. The largest gain was 0.00 J/m², or 0% of their mean surface energy.", "The records give the forms so found, but a film with no such start may have missed as much.", "In PBEsol, Quantum ESPRESSO's energies for each area differ from VASP's by 1.1% on average, in 82 of our bare films.", "On average over the 11 of our bare Ga2O3 films that had both, one-shot HSE06 differs from self-consistent HSE06 by 0.3% in the energy for each area, +0.09 eV (+1.2%) in the ionisation energy and +0.02 eV (+0.5%) in the gap."], "thickness_at_the_crystal's_density_nm": 1.27, "r²SCAN+rVV10_phase": "Of the 56 bonds that its middle has as cut, it has broken 0, and it has made 0 new. As vectors they lie 0.09 Å from the crystal's. The coordination there is 5.7. So it keeps its phase.", "energies": {"about": "The film's energy over that of its crystal, for the area of its two faces, so it's their mean.", "surface_energy_J_per_m2": {"r²SCAN+rVV10": 1.984, "r²SCAN": 1.724, "PBEsol": 1.552, "LDA": 1.8, "one-shot HSE06": 1.542, "spread_as_percent_of_the_main_value": 22}, "the_compound's_usual_phase": "β (C2/m)", "the_film's_energy_over_that_phase's_crystal_meV_per_cation": {"r²SCAN+rVV10": 468.8, "r²SCAN": 437.1, "PBEsol": 392.5, "LDA": 420.4, "one-shot HSE06": 438.0}, "its_own_crystal's_part_of_that_meV_per_cation": {"r²SCAN+rVV10": -1.3, "r²SCAN": 28.6, "PBEsol": 24.7, "LDA": -6.1, "one-shot HSE06": 72.4}}, "r²SCAN+rVV10_stress": {"about": "The film's stress beyond its crystal's, as the mean of its two faces. It's positive where a face would shrink, and x is along the cell's first axis.", "surface_stress_N_per_m": {"xx": -0.62, "yy": 0.69, "xy": 0.55}}, "levels_eV": {"the_top's_vacuum_over_the_bottom's": {"r²SCAN+rVV10": 1.32, "r²SCAN": 1.33, "PBEsol": 1.21, "LDA": 1.2}, "about_the_edges": "Against the vacuum beside each face. The film's own edges are its last filled and first empty levels, wherever in the film they lie. The crystal's edges are those of the bulk, placed by the mean potential at the middle layers' cations, so they leave out surface states and confinement.", "the_film's_own_edges": {"r²SCAN+rVV10": {"top": {"ionisation_energy": 7.56, "electron_affinity": 5.27}, "bottom": {"ionisation_energy": 6.24, "electron_affinity": 3.95}, "gap": 2.29}, "one-shot HSE06": {"top": {"ionisation_energy": 8.46, "electron_affinity": 4.98}, "bottom": {"ionisation_energy": 7.14, "electron_affinity": 3.66}, "gap": 3.48}}, "the_crystal's_edges": {"r²SCAN+rVV10": {"top": {"ionisation_energy": 8.64, "electron_affinity": 5.14}, "bottom": {"ionisation_energy": 7.32, "electron_affinity": 3.82}, "gap": 3.5}, "one-shot HSE06": {"top": {"ionisation_energy": 9.41, "electron_affinity": 4.83}, "bottom": {"ionisation_energy": 8.09, "electron_affinity": 3.51}, "gap": 4.58}}}, "r²SCAN+rVV10_structure": {"about": "Coordinations are Hoppe's effective ones, with their weighted bond lengths. An anion's charge is Bader's, with its hydrogens'. A face's anions are those down to 1.2 Å under its outer layer of cations.", "space_group_within_0.05_A": "P1", "its_cut_leaves_two_like_faces": false, "the_crystal": {"coordination": 5.7, "bond_A": 1.984, "bader_charge_e": 1.98, "anions": ["6 O on 4 cations at 2.00 Å, -1.32 e"]}, "layers_of_cations_from_the_top": {"coordination": [3.7, 5.6, 5.7, 5.7, 5.7, 5.7, 4.7], "bond_A": [1.877, 1.98, 1.982, 1.984, 1.976, 1.994, 1.941], "bader_charge_e": [1.86, 1.97, 1.97, 1.98, 1.98, 1.96, 1.92]}, "spacings_between_them_A": [1.944, 1.555, 2.094, 1.514, 2.168, 1.376], "their_changes_from_the_crystal's_percent": [-7.5, 1.5, -0.4, -1.2, 3.1, -10.2], "each_face's_anions_and_any_foreign_ones_inside": {"top": ["1 O on 2 cations at 1.80 Å, -1.16 e", "2 O on 3 cations at 1.91 Å, -1.26 e"], "bottom": ["2 O on 3 cations at 1.94 Å, -1.26 e", "2 O on 4 cations at 2.02 Å, -1.29 e"]}, "cell_A": [[4.991, 0.0, 0.0], [0.0, 5.326, 0.0], [0.0, 0.0, 26.2]], "fractional_positions": {"O": "0.7440 0.0734 0.7327; 0.3487 0.3205 0.6823; 0.1570 0.8627 0.6795; 0.6481 0.7519 0.6301; 0.8359 0.2365 0.6285; 0.3023 0.1025 0.5847; 0.1988 0.5958 0.5841; 0.6539 0.4757 0.5447; 0.8510 0.9682 0.5433; 0.1527 0.2959 0.4887; 0.3472 0.7959 0.4885; 0.6967 0.1637 0.4480; 0.8026 0.6635 0.4478; 0.3476 0.5312 0.4038; 0.1528 0.0309 0.4037; 0.8446 0.3634 0.3525; 0.6558 0.8637 0.3524; 0.3055 0.2224 0.3045; 0.1944 0.7225 0.3045; 0.6493 0.6111 0.2673; 0.8503 0.1114 0.2673", "Ga": "0.0106 0.1965 0.6942; 0.5080 0.9678 0.6851; 0.4908 0.4034 0.6176; 0.0059 0.8645 0.6132; 0.9969 0.3184 0.5568; 0.5019 0.8332 0.5553; 0.5016 0.4406 0.4769; 0.0002 0.9409 0.4753; 0.0013 0.3889 0.4184; 0.4997 0.8875 0.4182; 0.4931 0.5024 0.3357; 0.0068 0.0029 0.3355; 0.9679 0.4449 0.2831; 0.5319 0.9447 0.2830"}}, "run_times": ["a crystal's r²SCAN+rVV10 relaxation in VASP, with steps from PET-MAD, 2 runs (10 atoms): 616 to 629 s each on 16 vCPUs (AMD EPYC).", "a search of the faces with the learned potential PET-MAD, 2 runs (35 atoms): 125 to 291 s each on 16 vCPUs (AMD EPYC).", "a film's r²SCAN+rVV10 relaxation in VASP, with steps from PET-MAD (35 atoms): 833 s on 16 vCPUs (AMD EPYC).", "a film's single points in VASP, in r²SCAN+rVV10, r²SCAN, PBEsol and the LDA, with Bader's charges by critic2 (35 atoms): 961 s on 16 vCPUs (AMD EPYC).", "a film's one-shot HSE06 single point in VASP, after one in r²SCAN+rVV10 (35 atoms): 1,290 s on 16 vCPUs (Intel Xeon).", "a crystal's single points in VASP, in r²SCAN+rVV10, r²SCAN, PBEsol and the LDA, with Bader's charges by critic2 (10 atoms): 284 s on 8 vCPUs (AMD EPYC).", "a crystal's one-shot HSE06 single point in VASP, after one in r²SCAN+rVV10, 3 runs (10 atoms): 357 to 472 s each on 16 vCPUs (AMD EPYC, Intel Xeon).", "a crystal's single points in VASP, in r²SCAN+rVV10, r²SCAN, PBEsol and the LDA, with Bader's charges by critic2, 2 runs (10 atoms): 281 to 400 s each on 16 vCPUs (AMD EPYC, Intel Xeon)."]}